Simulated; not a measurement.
{"formula": "K2MnV2O7", "space_group": "P-42_1m", "property": "magnetic ordering temperature, exchange couplings and magnons", "method": {"name": "r²SCAN+U (U = 1.7 eV on Mn and 1 eV on V) fit to collinear orders' energies, with a classical Monte Carlo", "program": "The DFT code and UppASD 6.0.2", "known_error": "On oxides and fluorides with a U it was mostly too low, and came within a quarter of the measured ordering temperature for 7 of 9 in our first test but only 1 of 11 in a second, where it gave 0.1 to 2 times the measured one, and it was far too high for a ferromagnetic iodide."}, "notes": ["These values belong to the calculated collinear order, which may well not be the real one, and another order would have others.", "The couplings are from the energies of collinear orders, with the relaxed crystal held. 13 runs were made, in cells of up to 48 atoms. The k-meshes have 12 to 24 points.", "The model leaves out anisotropy, which can hold a collinear order against a small gain.", "The Curie–Weiss temperature is much rougher than an ordering temperature, and can have the wrong sign where couplings compete.", "A coupling's neighbours are the number of such pairs that an atom of its first site has, on average.", "With the same couplings, quantum spins S would have mean-field and Curie–Weiss temperatures (S + 1)/S times as large as these classical ones.", "With a U the couplings and magnons may still be too strong. Classical spins order too low, which can hide that in the temperature.", "The remaining notes are on the crystal's structure and ground state.", "In our tests on oxides of divalent Mn or Ni, the gap in r²SCAN with a U was mostly too narrow, by up to 1.8 eV.", "r²SCAN+U can choose the wrong magnetic order, or give one to a crystal that really has none."], "caution": "Some of these results are doubtful; see the notes after them.", "structure": {"cell": {"a": 8.607, "c": 5.527}, "sites": [["K", "4e", 0.1612, 0.6612, 0.4904], ["Mn", "2a", 0, 0, 0], ["V", "4e", 0.3597, 0.8597, 0.0566], ["O", "2c", 0, 0.5, 0.8401], ["O", "4e", 0.3549, 0.8549, 0.7582], ["O", "8f", 0.0877, 0.1852, 0.8215]], "relaxed_in": "r²SCAN+U (U = 1.7 eV on Mn and 1 eV on V)", "starting_structure": "a calculated one from the Materials Project"}, "values": {"neel_temperature_K": null, "mean_field_temperature_K": null, "curie_weiss_temperature_K": -3.5, "model_keeps_the_order": false, "magnon_bandwidth_meV": null, "mean_spins_with_what_they_induce_μB": {"Mn": 5.0}, "chief_couplings": [{"pair": "Mn–Mn", "distance_Å": 5.53, "neighbours": 2, "spins": "parallel", "J_meV": -0.06}, {"pair": "Mn–Mn", "distance_Å": 6.09, "neighbours": 4, "spins": "opposed", "J_meV": -0.21}, {"pair": "Mn–Mn", "distance_Å": 8.22, "neighbours": 8, "spins": "opposed", "J_meV": 0.0}, {"pair": "Mn–Mn", "distance_Å": 8.61, "neighbours": 4, "spins": "parallel", "J_meV": 0.02}]}, "ground_state": {"method": "r²SCAN+U", "program": "dft", "energy_above_hull_meV_per_atom": 0, "magnetic_order": "antiferromagnetic"}, "notes_on_the_results": {"notes": ["They are fitted to E = −Σ J e·e over pairs of unit vectors, so a positive J favours parallel spins. There are 4 couplings, out to 8.6 Å, which take in those of longer bonds. The fit misses the energies by 0.00 meV per spin, where those energies span 0.98 meV per spin. One of the orders lies 0.13 meV per spin below the calculated order.", "All of one atom's couplings add up to: Mn +0.79 meV. In such a sum each counts as positive where it favours this order. In the model, parallel spins lie 0.85 meV per spin above this order, with the structure held.", "Cooled in UppASD, the model ends in another collinear order, 0.13 meV per spin below this order. That gain is 24.8% of the cooled state's energy. In that state the Mn–Mn pairs at 5.53 Å that are parallel in this order have a mean cosine of −1.00, and the Mn–Mn pairs at 8.22 Å that are opposed in this order have a mean cosine of +1.00.", "In a classical Monte Carlo (UppASD) the cooled state orders at 2.8 K, against 4.1 K in mean field. Since that state isn't the collinear order that was calculated, neither of its temperatures is given as a value."]}, "run_times": {"this_property": ["r²SCAN+U single point, 2 runs (24 atoms, 24 k-points, spin-polarised): 24 to 29 s each on 4 vCPUs (AMD EPYC).", "r²SCAN+U single point, 11 runs (48 atoms, spin-polarised): from 22 s (16 k-points) to 43 s (12 k-points) on 16 vCPUs (AMD EPYC), summing to 5.3 min.", "UppASD, classical Heisenberg Monte Carlo temperature scan with the model's ground state (2 spins and 18 couplings per cell, supercells of some thousands of spins): 50 s on 16 vCPUs (AMD EPYC).", "Together these used 1.7 vCPU-hours."]}}